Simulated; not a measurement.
{"formula": "Co6Ni8Pt", "space_group": "R-3", "property": "plasma frequency and Fermi velocity", "method": {"name": "r²SCAN", "program": "The DFT code and BoltzTraP2 26.3.1", "known_error": "In our tests on 28 metals, its plasma frequencies missed the measured ones by 13% in the median and were mostly too high, most of all in the magnets Fe and FeSn, at 1.7 and 2.6 times the measured."}, "notes": ["BoltzTraP2 interpolated the bands from 16342 irreducible k-points. The sums over the Fermi surface are at 300 K, without spin–orbit coupling. The plasma frequency is Drude's, unscreened. All electrons are taken to have one mean free path λ, which isn't calculated. Correlations that make electrons heavier are left out.", "These are the figures of the magnetic order that is given, and can change much with that order.", "The remaining notes are on the crystal's structure and ground state.", "r²SCAN puts the magnetic metals Cr, Fe and Co too low in energy beside many of their compounds, so one that has been made can seem unstable, most of all where that element is among its competing phases.", "r²SCAN can give a metal moments that are too large, or that the real one lacks, and can choose the wrong order."], "values": {"plasma_frequency_eV": 5.93, "rms_fermi_velocity_1e5_m_per_s": 3.86, "resistivity_times_mean_free_path_1e-16_ohm_m2": 7.17, "lowest_plasma_frequency_eV": 4.86, "highest_plasma_frequency_eV": 6.4, "resistivity_times_mean_free_path_along_best_axis_1e-16_ohm_m2": 5.9, "resistivity_times_mean_free_path_along_worst_axis_1e-16_ohm_m2": 12.6, "spin_polarisation_of_current_percent": 46}, "structure": {"cell": {"a": 4.307, "c": 30.786}, "sites": [["Co", "18f", 0.0001, 0.3385, 0.0688], ["Ni", "6c", 0, 0, 0.3333], ["Ni", "18f", 0.0001, 0.6672, 0.1337], ["Pt", "3a", 0, 0, 0]], "relaxed_in": "r²SCAN", "starting_structure": "a calculated one from the Alexandria database"}, "ground_state": {"method": "r²SCAN", "program": "dft", "energy_above_hull_meV_per_atom": 46, "magnetic_order": "ferromagnetic"}, "notes_on_the_results": {"notes": ["The plasma frequency is 6.40 eV in the ab plane and 4.86 along c, with a root mean square of 5.93.", "The resistivity times λ is 5.90 × 10⁻¹⁶ Ω m² in the ab plane and 12.6 along c, with a harmonic mean of 7.17.", "The mean plasma frequency is 5.07 eV for the majority spin and 3.08 eV for the minority spin, which add in squares. In these sums the two spins have 0.14 and 0.85 states per eV and atom, with root-mean-square velocities of 8.69 and 2.16 × 10⁵ m/s. With one relaxation time, the current's spin polarisation is 46%, in favour of the majority spin."]}, "run_times": {"this_property": ["r²SCAN single point with band energies, 107 runs (15 atoms, 722 k-points, spin-polarised): from 34 s (bands at 255 k-points) to 2.5 min (bands at 259 k-points) on 16 vCPUs, summing to 2.3 h.", "BoltzTraP2, band interpolation and Boltzmann transport, 4 runs (15 atoms, 27 bands): from 37 s (228 irreducible k-points) to 73 s (1,806 irreducible k-points) on 4 vCPUs (AMD EPYC), summing to 3.3 min.", "BoltzTraP2, band interpolation and Boltzmann transport, 2 runs (15 atoms, 27 bands): 2.2 min (5,608 irreducible k-points) and 19 min (16,342 irreducible k-points) on 32 vCPUs.", "Together these used 48 vCPU-hours."]}}